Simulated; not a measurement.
{"formula": "CeMnGe", "space_group": "P4/nmm", "property": "shifts of the vibrations at Γ with pressure", "method": {"name": "harmonic modes at Γ, from force constants by displacements in r²SCAN, in cells with 2% less and more volume, with the shape and atoms relaxed, in the same magnetic order", "program": "The DFT code, with our own scripts for the modes and their slopes", "known_error": "In our only test on a metal, Sb, the slope was nearly twice the measured one, while in 14 insulators without moments, half of 62 measured slopes, all under 10 cm⁻¹ per GPa, were met within 0.4."}, "notes": ["A Grüneisen parameter is −d ln ν/d ln V, and a slope is that times the frequency over the bulk modulus, both at zero pressure and 0 K.", "In our tests, two codes' Grüneisen parameters differed by up to 0.15 for lines above 170 cm⁻¹, and mostly by up to 0.4 for those from 90 to 150, and none under 90 was compared. For a line near 90 cm⁻¹ that pressure softens fast, they were −5.9 and −4.4.", "In our tests on 20 non-magnetic metals in r²SCAN, 1.5 times the k-points along each axis changed the highest line's Grüneisen parameter by 3% or less in 18, and by 10 and 14% in the other two.", "The magnetic order lowers the symmetry, and so splits some lines. Their means are given.", "The k-points can move a metal's low modes far: in our tests a denser mesh raised one by half in one metal, and made a large imaginary one real in another.", "The remaining notes are on the crystal's structure and ground state.", "r²SCAN leaves the 4f electron of trivalent Ce at the Fermi level, which can make an insulator a metal. A partly filled 4f shell has several states in r²SCAN, and a calculation can end in one that is up to 0.1 eV per atom above the lowest.", "r²SCAN can give a metal moments that are too large, or that the real one lacks, and can choose the wrong order.", "r²SCAN's large moments on Mn made several metals' volumes over 5% too large in our tests."], "caution": "Some of these results are doubtful; see the notes after them.", "structure": {"origin_choice": 2, "cell": {"a": 4.205, "c": 7.432}, "sites": [["Ce", "2c", 0.25, 0.25, 0.3401], ["Mn", "2a", 0.75, 0.25, 0], ["Ge", "2c", 0.25, 0.25, 0.7895]], "relaxed_in": "r²SCAN", "starting_structure": "a calculated one from the Materials Project"}, "values": {"highest_mode_slope_cm-1_per_GPa": 4.2, "highest_mode_gruneisen_parameter": 1.17, "least_gruneisen_parameter_of_modes_from_50_cm-1": 0.6, "modes": [{"frequency_cm-1": 90, "symmetry": "Eg", "allowed_in": "Raman", "gruneisen_parameter": 0.6, "slope_cm-1_per_GPa": 0.8, "kinetic_energy_and_motion": "Ce 68%, Ge 27%"}, {"frequency_cm-1": 103, "symmetry": "A1g", "allowed_in": "Raman", "gruneisen_parameter": 1.7, "slope_cm-1_per_GPa": 2.8, "kinetic_energy_and_motion": "Ce 99%"}, {"frequency_cm-1": 126, "symmetry": "Eu", "allowed_in": "infrared", "gruneisen_parameter": 1.4, "slope_cm-1_per_GPa": 2.9, "kinetic_energy_and_motion": "Ce 46%, Mn 39%, Ge 16%"}, {"frequency_cm-1": 126, "symmetry": "A2u", "allowed_in": "infrared", "gruneisen_parameter": 2.0, "slope_cm-1_per_GPa": 3.9, "kinetic_energy_and_motion": "Ce 47%, Ge 40%"}, {"frequency_cm-1": 135, "symmetry": "Eg", "allowed_in": "Raman", "gruneisen_parameter": 1.4, "slope_cm-1_per_GPa": 3.1, "kinetic_energy_and_motion": "Mn 44%, Ge 30%, Ce 27%"}, {"frequency_cm-1": 156, "symmetry": "A1g", "allowed_in": "Raman", "gruneisen_parameter": 1.3, "slope_cm-1_per_GPa": 3.3, "kinetic_energy_and_motion": "Ge 99%"}, {"frequency_cm-1": 190, "symmetry": "B1g", "allowed_in": "Raman", "gruneisen_parameter": 1.17, "slope_cm-1_per_GPa": 3.5, "kinetic_energy_and_motion": "Mn 100%; stretches Mn–Ge"}, {"frequency_cm-1": 204, "symmetry": "Eu", "allowed_in": "infrared", "gruneisen_parameter": 1.16, "slope_cm-1_per_GPa": 3.8, "kinetic_energy_and_motion": "Ge 57%, Mn 41%; stretches Mn–Ge"}, {"frequency_cm-1": 210, "symmetry": "Eg", "allowed_in": "Raman", "gruneisen_parameter": 1.44, "slope_cm-1_per_GPa": 4.8, "kinetic_energy_and_motion": "Mn 51%, Ge 43%; stretches Mn–Ge"}, {"frequency_cm-1": 224, "symmetry": "A2u", "allowed_in": "infrared", "gruneisen_parameter": 1.17, "slope_cm-1_per_GPa": 4.2, "kinetic_energy_and_motion": "Mn 66%, Ge 33%; stretches Mn–Ge"}], "bulk_modulus_GPa": 63, "percent_change_of_axes_for_1_percent_of_volume": {"a": 0.29, "c": 0.42}}, "ground_state": {"method": "r²SCAN", "program": "dft", "energy_above_hull_meV_per_atom": 0, "magnetic_order": "antiferromagnetic"}, "notes_on_the_results": {"notes": ["If it's really a metal, free electrons largely hide the infrared lines.", "Its harmonic spectrum, by frozen waves, isn't settled, since shifts of the atoms by about 0.003 Å changed the energy or the moments by more than harmonic forces allow. So its stability isn't known, and the same may have spoilt the numbers here.", "The remaining notes are on the crystal's structure and ground state.", "In its magnetic order, a distortion strains the crystal by up to 0.7% and shifts atoms by up to 0.03 Å, which is averaged out in the structure that is given."]}, "run_times": {"this_property": ["r²SCAN relaxation in a fixed cell, 6 runs (12 atoms, 360 k-points, spin-polarised): from 78 s (1 step) to 2.2 min (3 steps) on 16 vCPUs (AMD EPYC), summing to 11 min.", "r²SCAN finite-difference Γ-point phonons with their ground state, 3 runs (12 atoms, 360 k-points, spin-polarised): 42 to 60 min each on 16 vCPUs (Intel Xeon), summing to 2.5 h.", "Together these used 43 vCPU-hours."]}}